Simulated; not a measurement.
{"material": "amorphous Al₅₉Hf₄₁ oxide", "family": "amorphous high-κ oxides", "design": {"base": "Hf", "second": "Al", "second_percent": 59, "third": null, "third_percent": 0, "fourth": null, "fourth_percent": 0, "nitrogen": 0}, "nominal_atomic_percent": {"Al": 21.81, "Hf": 15.16, "O": 63.03}, "method": "One cell of this glass, which learned potentials quenched from the melt and DFT then relaxed. One cell's values scatter about the glass's. Springs kept the hot anions from pairing. So fast a quench leaves more disorder than a real glass has, and the composition may really crystallise or unmix. VASP then calculated the cells in r²SCAN+rVV10 at one k-point, without spin. A cell counts as relaxed if no force is over 0.15 eV/Å. A learned potential proposes how the ions follow a strain or a field, and directions in which it slides are pinned. That can leave one cell's modulus a fifth too high. The moduli are Voigt's averages, an upper bound. Neighbours are counted within 1.32 times the cation's usual distance to its three nearest anions, and their means are over the cations. The mean bond length averages each kind of bond's median. The formation energy is from the elements' crystals and molecules, whose runs had their own cutoff and k-meshes, with no correction. The electrons' responses are plain r²SCAN's. The spectrum is of independent electrons on a finer mesh, with the empty bands raised by HSE06's shift. Tauc's line is fitted where α is 30,000 to 200,000 per cm, and no gap is given where it ends well below the cells' lowest transitions. The index is at 633 nm, from ε∞ in a finite field, with that spectrum's dispersion.", "check_against_measurements": {"summary": "Against measurements on dense films and bulk glasses of oxides and oxynitrides, this method's mean error, and its root-mean-square error in a change, were: density 1% low and 5% (45 cases); Young's modulus 18% low and 21% (29 cases); index 1% high and 3% (34 cases); dielectric constant κ 3% low and 37% (76 cases); Tauc gap 13% low and 23% (31 cases, and 1 with no value). Over amorphous materials of all sorts, they were 1% high and 2% for 50 bond lengths, and 1% high and 13% for 53 coordination numbers. No formation energy or thermal conductivity was compared.", "properties": {"density": {"bar": "met", "least_change_taken_as_resolved": "12%"}, "Young's modulus": {"bar": "missed, with an error in a change of 21% (23% among films), against a bar of 11% and 64% for predicting no change", "least_change_taken_as_resolved": "26%"}, "refractive index": {"bar": "missed, with an error in a change of 4.1% among films, against a bar of 3.5% and 19% for predicting no change", "least_change_taken_as_resolved": "7%"}, "dielectric constant κ": {"bar": "missed, with an error in a change of 37% (45% among films), against a bar of 15% and 90% for predicting no change", "least_change_taken_as_resolved": "57%"}, "Tauc gap": {"bar": "missed, with an error in a change of 23%, against a bar of 9% and 39% for predicting no change", "least_change_taken_as_resolved": "26%"}, "mean bond length": {"bar": "missed, with an error in a change of 2.7% among films, against a bar of 2% and 22% for predicting no change", "least_change_taken_as_resolved": "4%"}, "mean coordination number": {"bar": "missed, with an error in a change of 13% (15% among films), against a bar of 10% and 69% for predicting no change", "least_change_taken_as_resolved": "17%"}}}, "atoms_in_the_cell": {"Al": 22, "Hf": 16, "O": 65}, "density_g_per_cm3": 6.456, "youngs_modulus_gpa": 192.453, "mean_coordination": 5.579, "mean_bond_length_angstrom": 1.971, "formation_energy_ev_per_atom": -3.443, "static_dielectric_constant": 14.031, "refractive_index": 1.894, "tauc_gap_ev": 5.771, "bulk_modulus_gpa": 155.984, "shear_modulus_gpa": 74.343, "electronic_dielectric_constant": 3.507, "hse06_gap_between_levels_at_gamma_ev": 5.357, "failures": [], "structure_from_the_learned_potential": {"cubic_cell_side_angstrom": 10.501, "positions_angstrom": {"Al": [[7.632, 6.787, 5.153], [3.768, 0.136, 4.483], [3.182, 7.007, 10.181], [9.568, 0.767, 10.093], [5.511, 5.511, 2.874], [8.832, 8.808, 2.03], [0.023, 10.328, 7.03], [0.722, 8.115, 1.069], [6.57, 8.575, 3.106], [10.085, 3.504, 0.09], [4.668, 2.846, 4.842], [9.946, 7.653, 7.033], [5.058, 8.405, 5.664], [6.554, 0.937, 10.036], [6.31, 7.218, 0.603], [4.406, 3.305, 8.981], [0.111, 1.42, 5.123], [8.478, 5.906, 9.128], [6.854, 4.345, 7.055], [1.318, 9.251, 9.089], [0.996, 9.097, 4.107], [3.773, 9.962, 10.395]], "Hf": [[5.063, 6.475, 7.943], [1.376, 5.502, 8.724], [7.179, 9.084, 8.39], [2.713, 5.882, 5.197], [4.483, 2.336, 1.812], [8.374, 1.358, 2.355], [7.454, 3.698, 4.268], [3.483, 7.864, 2.748], [8.839, 5.72, 2.012], [10.233, 4.855, 5.43], [1.423, 0.938, 1.798], [7.958, 10.412, 5.428], [4.446, 0.136, 7.53], [1.942, 4.903, 2.047], [7.029, 3.681, 0.089], [2.391, 2.643, 6.788]], "O": [[3.329, 3.915, 5.396], [6.765, 8.384, 5.048], [9.386, 6.814, 5.606], [7.751, 1.667, 4.291], [2.216, 7.82, 4.434], [0.065, 0.055, 8.825], [4.602, 1.447, 3.632], [1.383, 7.609, 9.888], [3.688, 5.783, 3.181], [2.694, 3.959, 8.279], [7.907, 3.394, 2.188], [6.414, 1.473, 1.222], [5.396, 10.188, 9.547], [4.829, 3.668, 0.281], [0.181, 4.013, 9.065], [4.408, 6.781, 5.849], [6.657, 5.617, 4.212], [3.777, 9.589, 5.953], [5.428, 8.493, 7.518], [2.513, 2.887, 2.151], [6.736, 5.549, 1.342], [8.628, 2.33, 10.482], [9.15, 4.815, 3.774], [5.359, 3.72, 3.21], [0.652, 3.065, 5.623], [8.768, 4.957, 0.11], [2.466, 5.383, 0.099], [0.791, 8.703, 7.393], [6.473, 0.115, 6.804], [7.957, 0.1, 9.391], [5.175, 4.494, 7.887], [7.851, 9.955, 3.307], [6.09, 3.305, 5.76], [9.563, 7.401, 1.002], [9.885, 6.485, 8.326], [10.375, 1.448, 3.279], [1.261, 5.685, 6.597], [2.248, 10.325, 3.546], [6.123, 2.383, 9.183], [3.462, 0.78, 0.995], [1.32, 9.789, 0.522], [10.296, 9.836, 5.151], [4.988, 6.738, 10.028], [3.004, 9.745, 8.829], [3.14, 6.684, 8.365], [7.05, 8.691, 1.288], [1.837, 7.038, 1.912], [1.364, 0.879, 6.432], [3.906, 1.502, 5.892], [0.426, 1.891, 0.392], [3.676, 8.455, 0.779], [8.427, 4.099, 6.07], [6.912, 6.2, 6.785], [0.091, 8.897, 2.644], [8.676, 8.98, 7.096], [3.68, 1.787, 8.356], [8.145, 7.385, 3.162], [9.283, 1.073, 6.373], [0.097, 4.485, 1.536], [1.21, 5.237, 3.97], [7.513, 4.497, 8.715], [7.382, 7.324, 9.449], [4.813, 9.207, 3.771], [5.425, 7.261, 2.398], [9.184, 10.442, 1.145]]}}, "structure_relaxed_by_dft": {"cubic_cell_side_angstrom": 10.491, "positions_angstrom": {"Al": [[7.626, 6.786, 5.13], [3.761, 0.136, 4.48], [3.18, 6.998, 10.17], [9.56, 0.769, 10.078], [5.503, 5.502, 2.867], [8.824, 8.798, 2.027], [0.022, 10.316, 7.02], [0.719, 8.103, 1.067], [6.56, 8.577, 3.103], [10.07, 3.505, 0.093], [4.657, 2.842, 4.833], [9.939, 7.647, 7.025], [5.058, 8.393, 5.669], [6.557, 0.937, 10.031], [6.303, 7.219, 0.599], [4.393, 3.301, 8.978], [0.115, 1.427, 5.119], [8.47, 5.908, 9.13], [6.844, 4.339, 7.047], [1.321, 9.24, 9.082], [0.987, 9.084, 4.109], [3.785, 9.948, 10.382]], "Hf": [[5.071, 6.463, 7.935], [1.374, 5.503, 8.724], [7.169, 9.09, 8.375], [2.707, 5.879, 5.2], [4.484, 2.329, 1.807], [8.378, 1.363, 2.343], [7.45, 3.689, 4.265], [3.484, 7.856, 2.75], [8.825, 5.704, 2.018], [10.221, 4.853, 5.436], [1.429, 0.935, 1.791], [7.964, 10.404, 5.415], [4.436, 0.132, 7.52], [1.937, 4.893, 2.055], [7.015, 3.689, 0.088], [2.386, 2.644, 6.784]], "O": [[3.32, 3.907, 5.384], [6.758, 8.385, 5.043], [9.372, 6.809, 5.602], [7.757, 1.666, 4.278], [2.212, 7.814, 4.429], [0.068, 0.054, 8.814], [4.601, 1.443, 3.629], [1.379, 7.59, 9.874], [3.685, 5.774, 3.176], [2.691, 3.953, 8.279], [7.898, 3.411, 2.185], [6.407, 1.477, 1.226], [5.402, 10.179, 9.538], [4.817, 3.677, 0.292], [0.176, 4.006, 9.054], [4.408, 6.771, 5.838], [6.657, 5.608, 4.194], [3.781, 9.577, 5.938], [5.417, 8.479, 7.516], [2.507, 2.874, 2.145], [6.72, 5.549, 1.334], [8.612, 2.329, 10.485], [9.147, 4.806, 3.778], [5.349, 3.713, 3.204], [0.653, 3.066, 5.616], [8.761, 4.949, 0.112], [2.469, 5.372, 0.111], [0.794, 8.693, 7.388], [6.476, 0.098, 6.807], [7.958, 0.108, 9.382], [5.16, 4.479, 7.871], [7.851, 9.948, 3.299], [6.082, 3.298, 5.752], [9.548, 7.391, 0.993], [9.874, 6.479, 8.317], [10.369, 1.449, 3.278], [1.258, 5.688, 6.598], [2.238, 10.317, 3.543], [6.109, 2.38, 9.182], [3.465, 0.77, 0.994], [1.315, 9.775, 0.512], [10.269, 9.819, 5.149], [4.982, 6.736, 10.019], [3.011, 9.721, 8.82], [3.141, 6.664, 8.352], [7.041, 8.69, 1.286], [1.834, 7.029, 1.913], [1.369, 0.872, 6.415], [3.899, 1.496, 5.884], [0.418, 1.891, 0.395], [3.671, 8.447, 0.782], [8.415, 4.098, 6.073], [6.899, 6.192, 6.763], [0.09, 8.889, 2.64], [8.68, 8.975, 7.097], [3.672, 1.782, 8.349], [8.138, 7.38, 3.167], [9.279, 1.081, 6.367], [0.091, 4.483, 1.543], [1.206, 5.239, 3.97], [7.49, 4.51, 8.714], [7.371, 7.321, 9.435], [4.81, 9.209, 3.752], [5.426, 7.255, 2.404], [9.177, 10.429, 1.141]]}}, "run_times": ["melt and quench on the learned potential PET-MAD-S 1.6, 4 runs (100 atoms): 6,745 to 7,017 s each on 4 vCPUs (AMD EPYC).", "r²SCAN+rVV10 relaxation in VASP, 6 runs (100 to 103 atoms): 227 to 526 s each on 16 vCPUs (AMD EPYC, Intel Xeon).", "r²SCAN response to a field in VASP, 4 runs (100 to 103 atoms): 585 to 1,465 s each on 16 vCPUs (AMD EPYC, Intel Xeon).", "r²SCAN+rVV10 force constants in VASP, 4 runs (100 to 103 atoms): 423 to 806 s each on 16 vCPUs (AMD EPYC, Intel Xeon).", "r²SCAN+rVV10 elastic constants in VASP, 6 runs (100 to 103 atoms): 654 to 1,284 s each on 16 vCPUs (AMD EPYC, Intel Xeon).", "HSE06 levels in VASP, 4 runs (100 to 103 atoms): 117 to 216 s each on 16 vCPUs (AMD EPYC, Intel Xeon).", "r²SCAN optical spectrum in VASP, 4 runs (100 to 103 atoms): 403 to 1,046 s each on 16 vCPUs (AMD EPYC).", "melt and quench on the learned potential PET-MAD-S 1.6 (with VASP's single points, to correct its pressure), 2 runs (100 to 103 atoms): 5,061 to 6,889 s each on 4 vCPUs (AMD EPYC, Intel Xeon)."]}